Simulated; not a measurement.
{"formula": "Ca2Mn2Ni15", "space_group": "R-3m", "property": "magnetocrystalline anisotropy and orbital moments", "method": {"name": "r²SCAN with spin–orbit coupling, in the projected form, by second variation, summed by tetrahedra", "program": "dft", "known_error": "On 20 ferromagnetic metals in our tests, given their measured structures and orders, it had the measured easy direction for 16 and the anisotropy constant within a factor of two for 10, but another order can reverse its sign. r²SCAN has no unique form for spins that can tilt. On 60 random magnets with small cells, in the DFT code but with smearing, older PAW data and coarser k-meshes, the spin–orbit part in its multicollinear form, which we trust less, differed from the projected form's by a median of 21%, and had the other sign for 6. In the projected form, second variation came within 10% of self-consistent runs for 56 of the 58 of those that had both."}, "notes": ["These values belong to the calculated collinear order, which may well not be the real one, and another order would have others.", "The anisotropy field is 2K/M, the magnetic hardness is √(K/μ₀M²), and the bound on the energy product is for a coercivity as large as that field.", "The anisotropy is for 0 K, and includes the dipolar energy. We haven't tested the orbital moments against measurements.", "An element's sites are numbered as they come in the structure.", "The remaining notes are on the crystal's structure and ground state.", "r²SCAN can give a metal moments that are too large, or that the real one lacks, and can choose the wrong order."], "structure": {"cell": {"a": 8.308, "c": 12.095}, "sites": [["Ca", "6c", 0, 0, 0.3494], ["Mn", "6c", 0, 0, 0.1044], ["Ni", "9d", 0.5, 0, 0.5], ["Ni", "18f", 0.2921, 0, 0], ["Ni", "18h", 0.1651, 0.8349, 0.1787]], "relaxed_in": "r²SCAN", "starting_structure": "a calculated one from the Alexandria database"}, "values": {"anisotropy_constant_MJ_per_m3": 1.9, "anisotropy_energy_meV_per_magnetic_atom": 0.17, "easy_axis": "c", "direction_is_clear_of_the_k_point_error": true, "anisotropy_field_T": 6.0, "magnetic_hardness_parameter": 1.94, "bound_on_the_energy_product_kJ_per_m3": 126, "spin_magnetisation_T": 0.8, "orbital_moments_μB": {"spins along c": {"Mn": 0.015, "Ni1": 0.041, "Ni2": 0.056, "Ni3": 0.044}, "spins along a": {"Mn": 0.015, "Ni1": 0.038, "Ni2": 0.052, "Ni3": 0.044}}}, "ground_state": {"method": "r²SCAN", "program": "dft", "energy_above_hull_meV_per_atom": 34, "magnetic_order": "ferromagnetic"}, "notes_on_the_results": {"notes": ["Spin–orbit coupling is added to the collinear state by second variation. In r²SCAN the spin moments within atomic spheres are Ca −0.05, Mn 3.73, Ni1 0.64, Ni2 0.71, Ni3 0.64 μB. The magnetic atoms are taken to be those of Mn, Ni1, Ni2 and Ni3.", "The easy axis is c. Spins at right angles to it, along a, cost 0.168 meV per magnetic atom more, so K = 1.90 MJ/m³, to within about 0.21 from the k-points and how they are summed.", "In meV per magnetic atom, the energy along a less that along c is made of +0.129 from spin–orbit coupling in second variation with smearing, +0.037 from removing the smearing and +0.003 from the dipolar fields between the atoms (without a sample's shape). Half the change in each element's spin–orbit energy is Ca +0.000, Mn +0.017, Ni +0.108. That splits what two elements cause together equally between them, and would add up to the first part if second order were exact.", "Orbital moments are means over a site's atoms, projected on orthogonalised (Löwdin) atomic orbitals, in second variation, and positive where parallel to the atom's spin.", "The dipolar part is summed over the spin density of the run without spin–orbit coupling. It leaves out each atom's field on itself, taking an atom to be all the points that lie nearest to it.", "In its projected form, r²SCAN sees the spin density only along the direction that is being tested, so a tilt of the spins away from that direction has no exchange field.", "The finest k-mesh has 4,725 points. The directions' energies are summed on it by tetrahedra, which have no smearing but converge more slowly with the k-mesh. The density, the spin and orbital moments and the elements' shares have a Gaussian smearing of 0.1 eV. The PAW data and the cutoff, of 528 eV, are the defaults of the DFT code."]}, "run_times": {"this_property": ["r²SCAN single point (19 atoms, 175 k-points, spin-polarised): 32 s on 8 vCPUs (Intel Xeon).", "NumPy and SciPy, dipolar sum over the spin density: 8 s on 8 vCPUs (Intel Xeon).", "r²SCAN single point with force-theorem magnetic anisotropy, continued from the converged state, 2 runs (19 atoms, 175 k-points, spin-polarised): 8.6 min (1,400-point k-mesh for the non-self-consistent bands) and 14 min (4,725-point k-mesh for the non-self-consistent bands) on 8 vCPUs (Intel Xeon).", "Together these used 3.1 vCPU-hours."]}}